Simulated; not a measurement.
{"formula": "ZrTe2Br5", "space_group": "C2/m", "property": "relaxed structure and formation energy", "method": {"name": "r²SCAN+rVV10", "program": "dft", "known_error": "On crystals of molecules or chains in our tests, it missed measured formation enthalpies by 0.07 eV per atom and volumes by 3% on average. Its competing phases and elements may have used any of our builds. Put on one zero, their energies agreed within 0.13 meV per atom in nine of ten, but about one magnetic run in fifty ended in another state."}, "notes": ["A learned potential took the relaxation's first steps, and DFT finished it. No distortion of lower symmetry was looked for, except any that an order of spins or orbitals brings, so the crystal may be unstable against one.", "The values with spin–orbit coupling rest on a further run, with no atom moved. All the others leave it out.", "The hull is built from a list of measured and predicted phases of these elements, in the same method. Most of those were relaxed by a learned potential and then loosely by DFT, which in a few left the potential's cell as it was.", "In our tests the cohesive energies of 22 transition metals missed by 0.4 eV per atom on average, and a compound carries its elements' errors in proportion.", "The cohesive energy is relative to free atoms, and not to free molecules.", "A label such as Te1 counts that element's sites, in the structure's order.", "Our list of phases has no other structure of this formula, so none was compared."], "caution": "Some of these results are doubtful; see the notes after them.", "structure": {"cell": {"a": 13.268, "b": 11.34, "c": 9.547, "beta": 130.52}, "sites": [["Zr", "4g", 0, 0.1857, 0], ["Te", "4h", 0, 0.3335, 0.5], ["Te", "4i", 0.4337, 0, 0.6316], ["Br", "4i", 0.1652, 0, 0.0809], ["Br", "8j", 0.091, 0.164, 0.3385], ["Br", "8j", 0.1807, 0.3313, 0.0997]], "relaxed_in": "r²SCAN+rVV10", "before_relaxation": {"source": "a calculated one from the Materials Project", "space_group": "C2/m", "cell": {"a": 13.774, "b": 11.363, "c": 9.769, "beta": 130.27}, "sites": [["Zr", "4g", 0, 0.1868, 0], ["Te", "4h", 0, 0.3325, 0.5], ["Te", "4i", 0.4349, 0, 0.6259], ["Br", "4i", 0.1581, 0, 0.0777], ["Br", "8j", 0.0904, 0.1692, 0.3331], ["Br", "8j", 0.1732, 0.3304, 0.0902]]}}, "values": {"formation_energy_eV_per_atom": -1.054, "energy_above_hull_meV_per_atom": 3, "cohesive_energy_eV_per_atom": 3.35, "band_gap_eV": 1.05, "gap_is_direct": false, "least_direct_gap_eV": 1.2, "density_g_per_cm3": 4.54, "volume_Å3_per_atom": 34.13, "magnetic_order": "none", "formation_energy_with_spin_orbit_eV_per_atom": -1.054, "band_gap_with_spin_orbit_eV": 1.09, "least_direct_gap_with_spin_orbit_eV": 1.19, "dimensions_of_bonding": 0, "is_polar": false, "nearest_neighbours_Å": {"Zr–Br": 2.53, "Te–Te": 2.71}, "neighbours": {"Zr": "6 Br (2 at 2.53, 2 at 2.62 and 2 at 2.76 Å) [ZrBr₆ octahedron, angles 81 to 99°]", "Te1": "2 Te at 2.71 Å (92° apart) and 2 Br at 3.15 Å", "Te2": "2 Te at 2.71 Å (88° apart)", "Br1": "2 Zr at 2.76 Å (99° apart)", "Br2": "1 Zr at 2.62 Å and 1 Te at 3.15 Å (Zr–Br–Te 122°)", "Br3": "1 Zr at 2.53 Å"}, "lowest_mixture_of_other_formulas": [{"formula": "ZrBr4", "space_group": "P2/c", "share_of_atoms": 0.625, "formation_energy_eV_per_atom": -1.582, "structure_is_by_analogy": true}, {"formula": "Te2Br", "space_group": "Pnma", "share_of_atoms": 0.375, "formation_energy_eV_per_atom": -0.183, "structure_is_from": "the Materials Project"}], "energy_above_that_mixture_meV_per_atom": 3}, "notes_on_the_results": {"notes": ["Through its 6 Br, Zr shares an edge with 1 Zr. That count leaves out Te.", "The strongest bonds, judged by their lengths, form separate Zr₂Br₁₀ and Te₄ groups, and the shortest contact between those is Te–Br at 3.15 Å.", "The formation energy is relative to ω-Zr (lower in r²SCAN+rVV10 than its usual form), trigonal Te and solid Br₂.", "No moments survive from a start with parallel spins.", "The band gap is indirect, from the zone-boundary point k = (0.5, 0.5, 0) to the zone-boundary point k = (1, 0, −0.5). The least direct gap lies at the zone-boundary point k = (1, 0, −0.5). Here k is in the reciprocal axes of the conventional cell.", "In our tests on crystals of molecules, so narrow a gap in r²SCAN+rVV10 was typically 25 to 40% narrower than HSE06's."]}, "run_times": {"relaxation_and_ground_state": ["r²SCAN+rVV10 single point, 2 runs (16 atoms, 16 k-points): 10 s and 24 s (spin-polarised) on 4 vCPUs (AMD EPYC).", "r²SCAN+rVV10 relaxation, 2 runs (16 atoms): 13 s (16 k-points, 9 steps) and 14 s (72 k-points, 2 steps) on 16 vCPUs (AMD EPYC).", "r²SCAN+rVV10 single point with band energies, 2 runs (16 atoms, 16 k-points): 12 s (bands at 61 k-points) and 14 s (bands at 36 k-points) on 16 vCPUs (AMD EPYC).", "r²SCAN+rVV10+SOC single point with band energies (16 atoms, 16 k-points, bands at 9 k-points): 17 s on 16 vCPUs (AMD EPYC).", "Together these used 21 vCPU-minutes."]}}